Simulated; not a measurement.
{"step": "Al(N(CH3)3)* → Al* + N(CH3)3*", "face": "RuAl(100)", "about": "Part of a network of reactions for the thermal atomic layer deposition of RuAl on itself. The slab was cut from the crystal at rev-vdW-DF2's lattice (a = 2.993 Å), and is 8.8 Å thick, with its lowest 57% of atoms held and Al outermost. In rev-vdW-DF2 it had the lowest surface energy of 8 endings of 5 low-index faces that aren't polar, each in its smallest cell, at chemical potentials midway between those of the film's equilibria with its two neighbouring solids. In rev-vdW-DF2's tests of this slab with Cl, CO and an adatom, a finer k-mesh than the energies' moved an energy of adsorption by up to 0.02 eV (0.9%), a wider cell (where the site was the same) by 0.02 eV (0.9%), and more held layers by 0.02 eV (1.2%), where the percentages are of those energies' mean size.", "method": "Plane-wave PAW DFT in our DFT code. rev-vdW-DF2 made the structures and vibrations, from starts that learned potentials proposed, and r²SCAN+rVV10, optB88-vdW and RPBE are single points on those structures. optB88-vdW is close kin to rev-vdW-DF2, so their agreement shows little, and RPBE has no dispersion, so it binds large fragments too weakly. A star marks what is adsorbed. Each fragment is alone in its cell on a clean face, where a film that grows is crowded and rough. Energies are electronic, with no zero-point energy unless they say so. The slab is Al48Ru36, with its lowest 48 atoms held, in a cell of 1.07 nm² by 27.5 Å, with a dipole correction. Its k-mesh is 2×2 shifted for structures and 3×3 for energies, which are extrapolated from a Gaussian smearing of 0.2 eV. Each energy had a search for lower electronic states. rev-vdW-DF2's also tested for a magnet, and the other methods have spin only where it found one. Wavenumbers are with the slab held still, so by the reduced mass the stretch of a bond to one of its atoms is too low, by up to about half where that atom is much the lighter. Reactants and products are each at their lowest found, and apart, from runs that aren't among those timed here. Atoms count as bonded within 1.22 times the sum of their covalent radii plus 0.1 Å, and hollows of different stacking aren't told apart.", "search": "The learned potential PET-MAD began 18 scans and 40 guesses with the bonds half made, and refined the lowest, which it also tried at 24 other places. Another learned potential climbed from 32 copies of the lowest tops. DFT tried 2 of the lowest paths, and a lower one may exist. Moves between sites and conformers are taken to be faster than the step. One calculator jumped between all these structures, which is the likely cause of any warning on its trajectory's energy.", "known_errors": ["Against 15 barriers of small molecules on Ru, Rh, Ir and NiAl, derived from measurements (three are those of functionals that match molecular beams, one of them RPBE), the mean absolute error was 0.41 eV (46% of the mean size) in rev-vdW-DF2, 0.50 (55%) in r²SCAN+rVV10, 0.35 (39%) in optB88-vdW and 0.16 (18%) in RPBE. On average rev-vdW-DF2 put the 7 from the gas 0.56 eV (77%) too low, the 5 splittings on the surface 0.29 eV (31%) too low and the 3 recombinations 0.28 eV (22%) too high. In rev-vdW-DF2, 29 differences between them of over 0.2 eV (0.87 on average) were 58% off, and 86% had the right sign. So rev-vdW-DF2 missed our pass mark (0.2 eV and 25%, with differences under 50% off and 85% right in sign). RPBE met it. Trends between faces are barely tested. No measured case had a halogen, a precursor or a large ligand, or was on Mo or a silicide.", "In all 26 whole reactions that were checked against tabulated enthalpies (of metal halides, carbonyls and RuO₄), all four methods put the way from the gaseous precursor to the film too far uphill, by a mean 1.6 to 1.9 eV a molecule (47% to 57% of the mean size). Their spread doesn't show this error, and how it's shared among the steps is unknown.", "A random 162 steps were searched again on PET-MAD alone, about three times as hard and from another seed. In rev-vdW-DF2 its top was over 0.1 eV lower (about 14% of a typical barrier) in 24, and that much higher in 11. Only 10 of the lower ones were converged saddles that lead to the products, and those were at most 0.5 eV lower.", "As a test of the program alone, VASP made r²SCAN+rVV10 single points on the same structures for 1099 steps of smaller fragments without spin. Its barriers differed from our DFT code's by a mean 0.004 eV (0.6% of their mean size), and by at most 0.03."], "outcome": "On the lowest proposed path DFT couldn't converge this step's saddle, so the barrier is only an estimate, which may be too high or too low. The top is no stationary point: DFT relaxed it with its reacting coordinates held where PET-MAD's path was highest, and with springs on any other bond within the adsorbate that was about to part. ", "reaction_energy_eV": {"rev-vdW-DF2": -0.47, "r²SCAN+rVV10": -0.5, "optB88-vdW": -0.48, "RPBE": -0.13, "range": "0.37 eV, 94% of their mean size (0.03 eV without RPBE)", "signs": "agree"}, "in_rev-vdW-DF2": {"apart": {"Al(N(CH3)3)*": "Al to 4 Al", "Al*": "Al to 4 Al", "N(CH3)3*": "N to 1 Al"}, "at_the_top": {"bonds_to_the_slab_Å": {"Al1–Al(s)": [2.72, 2.73, 2.73, 2.82]}, "own_bonds_Å": {"C2–N6": 1.46, "N6–C7": 1.46, "N6–C11": 1.46}, "bader_charge_e": -0.22, "bader_charges_e": {"Al1": -0.15, "C2": 0.33, "N6": -0.97, "C7": 0.33, "C11": 0.33}, "work_function_eV": {"clean": 3.36, "with_it": 3.44}, "largest_move_of_a_slab_atom_Å": 0.12, "wavenumbers_cm-1": "10i 28 31 59 107 113 153 156 206 252 272 280 382 415 420 815 1018 1022 1030 1072 1077 1163 1250 1250 1382 1386 1407 1421 1422 1423 1438 1445 1447 2827 2833 2843 2937 2960 2963 2983 3001 3002"}}, "notes_on_the_results": {"doubts": ["The minimum just after the top lies 0.23 eV below the products apart, so the way back from there is that much higher."]}, "run_times": ["a search for a fragment's poses with the learned potential PET-MAD (98 atoms): 517 s on 16 vCPUs (AMD EPYC).", "a search for a step's saddles with the learned potential PET-MAD (98 atoms): 1,198 s on 16 vCPUs (AMD EPYC).", "rev-vdW-DF2 search for a saddle and its ends in our DFT code, with the learned potential PET-MAD choosing the steps (98 atoms): 2,897 s on 16 vCPUs (AMD EPYC).", "rev-vdW-DF2 relaxation of a slab in our DFT code (84 atoms): 28 s on 16 vCPUs (AMD EPYC).", "rev-vdW-DF2 single point on a slab in our DFT code, with a search for lower electronic states, 3 runs (84 to 98 atoms): 16 to 302 s each on 16 vCPUs (AMD EPYC).", "r²SCAN+rVV10 single point on a slab in our DFT code, with a search for lower electronic states, 2 runs (84 to 98 atoms): 105 to 163 s each on 16 vCPUs (AMD EPYC).", "optB88-vdW single point on a slab in our DFT code, with a search for lower electronic states, 2 runs (84 to 98 atoms): 30 to 63 s each on 16 vCPUs (AMD EPYC).", "RPBE single point on a slab in our DFT code, with a search for lower electronic states, 2 runs (84 to 98 atoms): 25 to 71 s each on 16 vCPUs (AMD EPYC).", "searches for saddles and their ends with a learned potential, and not DFT (98 atoms): 24 s on one shared H100.", "rev-vdW-DF2 force constants of an adsorbate by finite differences in our DFT code, 3 runs (98 atoms): 476 to 702 s each on 16 vCPUs (AMD EPYC)."]}